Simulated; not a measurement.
{"formula": "Ca5Ga2Ge5", "space_group": "C2/m", "property": "electric field gradients and quadrupole couplings", "method": {"name": "r²SCAN", "program": "dft", "known_error": "In our tests on 74 crystals, 83 quadrupole couplings of various elements lay typically 10% from the measured ones, and within 25% four times in five, though small ones can be far off."}, "notes": ["The gradients are for atoms at rest. Vzz is the tensor's principal value of largest size. A coupling is the size of eQVzz/h, for the isotope's tabulated quadrupole moment Q (Stone, IAEA, INDC(NDS)-0833, 2021). A site's number counts its element's sites in the structure's order."], "structure": {"cell": {"a": 15.222, "b": 4.233, "c": 11.585, "beta": 130.2}, "sites": [["Ca", "2a", 0, 0, 0], ["Ca", "4i", 0.1053, 0, 0.4261], ["Ca", "4i", 0.2007, 0, 0.8301], ["Ga", "4i", 0.3621, 0, 0.7428], ["Ge", "2d", 0, 0.5, 0.5], ["Ge", "4i", 0.2513, 0, 0.3155], ["Ge", "4i", 0.4432, 0, 0.1711]], "relaxed_in": "r²SCAN", "starting_structure": "a calculated one from the Alexandria database"}, "values": {"sites": {"Ca1": {"Vzz_1e21_V_per_m2": 1.48, "asymmetry": 0.45, "isotope": "43Ca", "quadrupole_coupling_size_MHz": 1.46, "highest_NQR_line_MHz": 0.306}, "Ca2": {"Vzz_1e21_V_per_m2": -0.59, "asymmetry": 0.2, "isotope": "43Ca", "quadrupole_coupling_size_MHz": 0.585, "highest_NQR_line_MHz": 0.125}, "Ca3": {"Vzz_1e21_V_per_m2": 2.53, "asymmetry": 0.41, "isotope": "43Ca", "quadrupole_coupling_size_MHz": 2.49, "highest_NQR_line_MHz": 0.525}, "Ga": {"Vzz_1e21_V_per_m2": 4.6, "asymmetry": 0.57, "Vzz_axis": "at 86° to its shortest bond (to Ge)", "isotope": "69Ga", "quadrupole_coupling_size_MHz": 19.0, "highest_NQR_line_MHz": 10.0}, "Ge1": {"Vzz_1e21_V_per_m2": -21.9, "asymmetry": 0.45, "isotope": "73Ge", "quadrupole_coupling_size_MHz": 104, "highest_NQR_line_MHz": 17.0}, "Ge2": {"Vzz_1e21_V_per_m2": -7.44, "asymmetry": 0.35, "isotope": "73Ge", "quadrupole_coupling_size_MHz": 35.2, "highest_NQR_line_MHz": 5.82}, "Ge3": {"Vzz_1e21_V_per_m2": 9.38, "asymmetry": 0.62, "isotope": "73Ge", "quadrupole_coupling_size_MHz": 44.4, "highest_NQR_line_MHz": 7.17}}}, "ground_state": {"method": "r²SCAN", "program": "dft", "energy_above_hull_meV_per_atom": 115, "magnetic_order": "none"}, "notes_on_the_results": {"notes": ["By Löwdin's projections, Ga's p orbital along the axis of Vzz holds 0.82 electrons, and the two across it 0.75 each on average. These counts move charge from anions to cations, so they compare only between sites with like neighbours, and to about 0.03 electron. In our tests an imbalance of under 0.2 electron followed the gradient poorly.", "At Ca1, Ca2, Ca3, Ge1, Ge2 and Ge3, a coarser mesh of k-points may change the gradient by up to a quarter, or by 0.04 × 10²¹ V/m² where it is small."]}, "run_times": {"this_property": ["r²SCAN single point with electric field gradients, 2 runs (12 atoms): 15 s (375 k-points) and 22 s (756 k-points) on 16 vCPUs (AMD EPYC).", "r²SCAN single point (12 atoms, 375 k-points): 16 s on 16 vCPUs (AMD EPYC).", "Together these used 14 vCPU-minutes."]}}